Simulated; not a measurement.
{"formula": "V2AlC", "space_group": "P6_3/mmc", "property": "relaxed structure and ground state", "method": {"name": "r²SCAN+D3", "program": "dft", "in_general": "The crystal is relaxed with density functional theory in a plane-wave PAW code, using r²SCAN+D3, with spin. That is r²SCAN, a meta-GGA functional, with the D3(BJ) correction for dispersion forces. DFT starts from a learned potential's guess (PET-MAD or PET-OMat) where that lies near the starting structure, and from the starting structure too where the guess goes far. A few collinear magnetic orders are tried wherever a moment survives, and the relaxation keeps the starting symmetry unless such an order lowers it. All this is at 0 K, for perfectly ordered crystals, without zero-point energy, spin–orbit coupling or a Hubbard U. D3 adds an attraction between pairs of atoms, whose strength goes by their elements and their numbers of neighbours. It is used with Becke–Johnson damping and without its three-body term. D4 has one, but its pair terms differ too, since they depend on charges and have other fitted numbers. In the binding between layers, chains or molecules, that difference outweighed the triples in about half of 38 crystals that we compared. For some elements the pairs' strength can change abruptly with the number of neighbours, which put steps of up to 75 meV per atom in the energies of their measured crystals as we scaled the cells. Such steps turned up with Cr, Mn, Fe, Co, Ni, Ge, Mo, Tc, Ru, Pd, In, Sn, W, Re, Tl and Pb, though seldom with some of them."}, "structure": {"cell": {"a": 2.869, "c": 13.048}, "sites": [["V", "4f", "1/3", "2/3", 0.5862], ["Al", "2c", "1/3", "2/3", 0.25], ["C", "2a", 0, 0, 0]], "relaxed_in": "r²SCAN+D3", "starting_structure": "a calculated one from the Materials Project", "before_relaxation": {"space_group": "P6_3/mmc", "cell": {"a": 2.888, "c": 13.105}, "sites": [["V", "4f", "1/3", "2/3", 0.5864], ["Al", "2c", "1/3", "2/3", 0.25], ["C", "2a", 0, 0, 0]]}}, "values": {"volume_Å3_per_atom": 11.63, "density_g_per_cm3": 5.03, "formation_energy_eV_per_atom": -0.589, "band_gap_eV": 0.0, "magnetic_order": "none"}, "notes_on_the_results": {"notes": ["Relaxed V₂AlC: space group P6_3/mmc, 8 atoms in the primitive cell, 11.63 Å³ per atom, 5.03 g/cm³", "Neighbours: V has 3 C at 2.00 Å, 3 Al at 2.70 Å and 9 V (3 at 2.79 and 6 at 2.87 Å). Al has 6 V at 2.70 Å and 6 Al at 2.87 Å [anticuboctahedron]. C has 6 V at 2.00 Å [CV₆ octahedron].", "Formation energy: −0.589 eV per atom, from bcc V (space group Im-3m), fcc Al (space group Fm-3m) and graphite (space group P6_3/mmc).", "Magnetism: no moments. No lower state came from starting with parallel or opposed spins.", "Band gap (r²SCAN+D3): none, so it is a metal. The density of states at the Fermi level, averaged over about 0.1 eV, is 0.57 per eV per atom."]}, "run_times": {"this_calculation": ["r²SCAN+D3 single point, 9 runs (8 atoms): from 6 s (432 k-points, light settings) to 12 s (432 k-points, spin-polarised, light settings) on 4 vCPUs (Intel Xeon), summing to 81 s.", "r²SCAN+D3 single point, 2 runs (16 atoms, 216 k-points, spin-polarised, light settings): 5 to 7 s each on 16 vCPUs.", "r²SCAN+D3 relaxation (8 atoms, 507 k-points, 6 steps): 14 s on 4 vCPUs (Intel Xeon).", "r²SCAN+D3 relaxation (8 atoms, 1,156 k-points, 4 steps): 5 s on 16 vCPUs (AMD EPYC).", "r²SCAN+D3 single point with band energies (8 atoms, 588 k-points, bands at 192 k-points): 12 s on 4 vCPUs (Intel Xeon).", "s-dftd3, D3 dispersion energies at several volumes (8 atoms): 1 s on 4 vCPUs (AMD EPYC).", "Together these used 12 vCPU-minutes."]}}